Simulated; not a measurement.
{"formula": "MoSe2", "space_group": "P6_3/mmc", "property": "the electronic and static permittivities, Born charges and optical vibrations at Γ", "method": {"name": "the dielectric response, starting from the crystal as relaxed in PBE+D3", "program": "our DFT code", "run_in": "PBE+D3", "as_run": ["Our DFT code calculated the response to a field and the vibrations at Γ by perturbation theory in PBE+D3, for the relaxed crystal."], "by_quantity": ["birefringence: PBE+D3, of the electrons alone, at long wavelengths; in size", "refractive index: PBE+D3, of the electrons alone, at long wavelengths"], "in_general": "Perturbation theory gives the electronic permittivity and, except in most magnets, the Born charges. Where it can't take the ground state's functional, another stands in. Harmonic vibrations give the ions' part. Against measurements, r²SCAN's electronic permittivity was typically 5% off (HSE06's 2%), at worst 31% high or 66% low, and the top frequency 3%. Across 120 crystals, r²SCAN's static permittivity was typically 4% off below 20, and 21% above. Our DFT code gives the electrons' response and force constants. A repeat uses VASP. Our own scripts take slopes where runs give only forces or Berry phases, impose symmetry and sum rules, find the modes, and apply Gonze and Lee's formulas.", "caveats": ["In our tests r²SCAN's ε∞ was 7% above measurement in GaAs, but 29% in Cu₂O, whose band edge has d states."]}, "notes": ["Our DFT code calculated the response to a field and the vibrations at Γ by perturbation theory in PBE+D3, for the relaxed crystal."], "caution": "Some of these results are doubtful; see the notes after them.", "structure": {"cell": {"a": 3.277, "c": 12.73}, "sites": [["Mo", "2c", "1/3", "2/3", 0.25], ["Se", "4f", "1/3", "2/3", 0.6185]], "relaxed_in": "PBE+D3", "starting_structure": "a calculated one from the Materials Project"}, "values": {"electronic_permittivity": 14.33, "static_permittivity": 14.8, "refractive_index": 3.785, "birefringence": 1.148, "lowest_optical_vibration_at_Γ_in_cm⁻¹": 30, "highest_vibration_at_Γ_without_the_longitudinal_shift_in_cm⁻¹": 350, "highest_vibration_at_Γ_with_the_longitudinal_shift_in_cm⁻¹": 350}, "notes_on_the_results": {"notes": ["Electronic permittivity ε∞, with the ions held: 17.05 in the plane of a and b and 8.89 along c, with a mean of 14.33. Well below the gap and above the vibrations, the mean gives a refractive index of 3.785, and the birefringence is 1.148, with the lower index for a field along c. In PBE+D3, whose gaps are usually too narrow, the least direct gap is only 1.46 eV, so the index and the figures that follow from it may be too large. In our tests r²SCAN's ε∞ was 7% above measurement in GaAs, but 29% in Cu₂O, whose band edge has d states.", "Born charges in e, as means over directions: Mo −1.56 (principal values −1.80, −1.80 and −1.09), Se +0.78 (principal values +0.55, +0.90 and +0.90).", "Static permittivity, with the ions free and the cell held: 17.6 in the plane of a and b and 9.03 along c, with a mean of 14.8. Of the 0.42 that the ions add to the mean, 0.38 comes from the vibration at 282 cm⁻¹ (kinetic energy 62% Mo and 38% Se) and 0.05 from that at 346 cm⁻¹ (62% Mo and 38% Se). The polar vibrations' mean frequency, weighted by what each adds and taken over inverse squares, is 288 cm⁻¹.", "Optical vibrations at Γ, without the longitudinal shift, in cm⁻¹: 30 (×2), 51, 165 (×2), 168 (×2), 238, 244, 282 (×2), 282* (×2), 346*, 350. Those marked * are infrared-active. The lowest one's kinetic energy is 62% Se and 38% Mo, and the highest one's 61% Mo and 39% Se. With the field that a long polar wave brings, the polar vibrations reach 349 cm⁻¹ at most, so the highest frequency is still the 350 of one that isn't polar."], "on_the_method": {"caveats": ["In PBE+D3, whose gaps are usually too narrow, the least direct gap is only 1.46 eV, so the index and the figures that follow from it may be too large."]}}, "run_times": {"this_calculation": ["Our DFT code, PBE+D3 DFPT Γ-point phonons, permittivity and Born charges with their ground state (6 atoms, 300 k-points, 400-point k-mesh for the field's response in a reduced basis): 2.4 min on 4 vCPUs (Intel Xeon)."]}}